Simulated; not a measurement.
{"formula": "Ti2Ni9Zn", "space_group": "P4/mmm", "property": "magnetic moments under pressure", "method": {"name": "r²SCAN, from cells of slightly less and more volume with the shape and atoms relaxed, at 0 K", "program": "dft", "known_error": "In our tests of r²SCAN on three strongly magnetic metals, the net moment's fall with pressure was within 12% of the measured one in two of them, but three times too small in YFe₂, and in 29 crystals whose d ln m/d ln V was 1 or more, another meta-GGA found no magnetic order in half, and typically differed by a factor of two in the rest."}, "notes": ["The remaining notes are on the crystal's structure and ground state.", "r²SCAN can give a metal moments that are too large, or that the real one lacks, and can choose the wrong order."], "caution": "The crystal's structure or ground state is in some doubt; see the notes after the results.", "values": {"log_moment_slope_with_log_volume": 1.29, "hydrostatic_bulk_modulus_GPa": 206}, "structure": {"cell": {"a": 3.564, "c": 10.631}, "sites": [["Ti", "2g", 0, 0, 0.329], ["Ni", "1c", 0.5, 0.5, 0], ["Ni", "2e", 0, 0.5, 0.5], ["Ni", "2h", 0.5, 0.5, 0.3326], ["Ni", "4i", 0, 0.5, 0.1644], ["Zn", "1a", 0, 0, 0]], "relaxed_in": "r²SCAN", "starting_structure": "a calculated one from the Alexandria database"}, "ground_state": {"method": "r²SCAN", "program": "dft", "energy_above_hull_meV_per_atom": 0, "magnetic_order": "ferromagnetic", "kind_of_order_is_decided_in_this_method": false}, "notes_on_the_results": {"notes": ["With 2% less and more volume (steps of 0.02 in ln V), and the shape and atoms relaxed, in the same magnetic order, the pressure changes by +4.32 and −3.93 GPa, which is a bulk modulus of 206 GPa. Each 1% of volume changes a by 0.33% and c by 0.34%.", "The integral of the spin density's size, which is 0.21 μB per atom, changes by −2.53% when squeezed and by +2.65% when stretched, so d ln m/d ln V is 1.29. The net moment changes by −0.009 and +0.009 μB per formula unit.", "The remaining notes are on the crystal's structure and ground state.", "The magnetic order is undecided, since the lowest states are too close to rank with confidence."]}, "run_times": {"this_property": ["r²SCAN relaxation in a fixed cell, 5 runs (12 atoms, 726 k-points, spin-polarised): from 18 s to 60 s (both of those: 3 steps) on 16 vCPUs, summing to 3.2 min."]}}